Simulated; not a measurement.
{"formula": "NbVF6", "space_group": "P-1", "property": "dielectric response", "method": {"name": "r²SCAN+U (U = 1 eV on V) finite displacements for the vibrations and the Born charges, by forces and Berry phases, and HSE06 perturbation theory for the electronic permittivity, at 0 K, in its magnetic order", "program": "dft", "known_error": "In our tests of this method on magnetic insulators in which HSE06 gave a value, most of them with a U, the electronic permittivity was typically 5% from the measured one (12 crystals, whose mean errors reached 10%), and the static one typically 7% (15, many measured at room temperature, whose mean errors reached 21%), but no tested crystal had a moment on a 4d or 5d metal."}, "notes": ["Perturbation theory here doesn't take r²SCAN with spin, so the electronic permittivity is HSE06's, on the same structure.", "The indices and the reflectance, at normal incidence, hold well below the gap and above the vibrations, and the polarisability is by Clausius and Mossotti's relation. A single permittivity is a mean over directions, and the single index and the reflectance follow from the mean electronic permittivity. The principal indices are listed lowest first, and the birefringence is their spread.", "Tensors have x along a and y in the plane of a and b, and a Born tensor is that of the atom at its site's listed position, with a row for each direction of the field. An element's sites are numbered in the structure's order.", "The listed frequencies are harmonic, at Γ and transverse, with each degenerate set given once. Stability away from Γ wasn't calculated.", "The remaining notes are on the crystal's structure and ground state.", "r²SCAN+U can choose the wrong magnetic order, or give one to a crystal that really has none."], "caution": "Some of these results are doubtful; see the notes after them.", "structure": {"cell": {"a": 5.246, "b": 5.26, "c": 5.531, "alpha": 64.7, "beta": 63.33, "gamma": 61.99}, "sites": [["Nb", "1a", 0, 0, 0], ["V", "1h", 0.5, 0.5, 0.5], ["F", "2i", 0.1475, 0.3409, 0.768], ["F", "2i", 0.2276, 0.8491, 0.2682], ["F", "2i", 0.3723, 0.7545, 0.7575]], "relaxed_in": "r²SCAN+U (U = 1 eV on V)", "starting_structure": "a calculated one from the Materials Project"}, "values": {"static_permittivity": 5.44, "electronic_permittivity": 2.87, "ionic_permittivity": 2.57, "refractive_index": 1.69, "principal_refractive_indices": [1.668, 1.683, 1.73], "birefringence": 0.062, "reflectance_below_the_gap": 0.066, "electronic_polarisability_Å3_per_formula_unit": 10.6, "static_permittivity_tensor": [[5.58, 0.17, 0.17], [0.17, 5.27, -0.27], [0.17, -0.27, 5.45]], "electronic_permittivity_tensor": [[2.83, -0.01, -0.02], [-0.01, 2.82, -0.07], [-0.02, -0.07, 2.97]], "born_charges_e": [{"site": "Nb", "mean": 4.96, "tensor": [[4.93, 0.73, 0.05], [-0.72, 4.83, -0.24], [-0.09, -0.24, 5.11]]}, {"site": "V", "mean": 1.94, "tensor": [[1.81, 0.19, 0], [-0.04, 2.0, 0.03], [0.21, 0.02, 2.02]]}, {"site": "F1", "mean": -1.15, "tensor": [[-1.15, -0.84, 0.69], [-0.46, -1.2, 0.54], [0.54, 0.72, -1.12]]}, {"site": "F2", "mean": -1.16, "tensor": [[-1.61, 0.19, -0.84], [0.45, -0.61, 0.36], [-0.89, 0.2, -1.24]]}, {"site": "F3", "mean": -1.14, "tensor": [[-0.61, 0.19, 0.13], [0.4, -1.61, -0.8], [0.29, -0.81, -1.2]]}], "infrared_active_frequencies_cm-1": [154, 169, 185, 214, 223, 235, 329, 338, 367, 501, 512, 531], "permittivity_that_each_adds": [0.21, 0.21, 0.07, 0.19, 0.1, 0.24, 0.08, 0.03, 0.04, 0.47, 0.46, 0.48], "other_optical_frequencies_cm-1": [71, 96, 179, 232, 242, 248, 393, 485, 567], "highest_polar_longitudinal_frequency_cm-1": 652}, "ground_state": {"method": "r²SCAN+U", "program": "dft", "energy_above_hull_meV_per_atom": 5, "magnetic_order": "ferromagnetic"}, "notes_on_the_results": {"notes": ["Of the 2.57 that the ions add to the mean permittivity, 0.48 comes from the vibration at 531 cm⁻¹ (kinetic energy 78% F and 20% Nb), 0.47 from that at 501 cm⁻¹ (81% F and 16% Nb) and 0.46 from that at 512 cm⁻¹ (80% F and 17% Nb). The lowest vibration that adds 0.1 or more is at 154 cm⁻¹ (92% F), and adds 0.21. The polar vibrations' mean frequency, weighted by what each adds and taken over inverse squares, is 269 cm⁻¹.", "The lowest optical vibration's kinetic energy is 100% F, and the highest one's 100% F.", "Where the gap without exact exchange is narrow or closed, as it is here, HSE06's electronic permittivity can be far off.", "The structure's symmetry forbids piezoelectricity.", "For comparison, the crystal was relaxed again and calculated wholly in PBEsol, with a U of 3.5 eV on Nb and 2.4 eV on V. Its volume there is 5.2% larger, and its space group is C2/m. That gives a mean electronic permittivity of 3.40 and a static one of 5.81, with the lowest vibration at 36 cm⁻¹. That relaxation, and any run in PBEsol with phonons or Berry phases, count in this record's times, but not in its values.", "The remaining notes are on the crystal's structure and ground state.", "The crystal's relaxation began in space group R-3 with 8 atoms in the primitive cell, and didn't keep that symmetry.", "The crystal has moments on Nb, which has no U, and in our tests on such compounds the gap in r²SCAN+U was typically a third of HSE06's."]}, "run_times": {"this_property": ["r²SCAN+U finite-difference Γ-point phonons with their ground state (8 atoms, 7×7×7 k-mesh, spin-polarised): 8.0 min on 16 vCPUs (AMD EPYC).", "r²SCAN+U single point with Berry-phase polarisation, 25 runs (8 atoms, 7×7×7 k-mesh, spin-polarised): 35 to 60 s each on 16 vCPUs (AMD EPYC), summing to 19 min.", "HSE06 single point (8 atoms, 80 k-points, spin-polarised): 32 s on 16 vCPUs (AMD EPYC).", "HSE06 DFPT permittivity and Born charges with their ground state (8 atoms, 80 k-points, 96-point k-mesh for the field's response in a reduced basis, 3×3×3 k-mesh for the exact exchange in that response, spin-polarised): 19 min on 32 vCPUs (AMD EPYC).", "PBEsol+U single point, 4 runs (8 atoms, spin-polarised): from 8 s (48 k-points, light settings) to 12 s (100 k-points) on 4 vCPUs (AMD EPYC), summing to 37 s.", "PBEsol+U search for the lowest filling of the orbitals, 2 runs (8 atoms, 3×3×3 k-mesh, spin-polarised, light settings): 6 to 30 s each on 4 vCPUs (AMD EPYC).", "PBEsol+U relaxation, 3 runs (8 atoms, spin-polarised): from 13 s (100 k-points, 10 steps) to 15 s (7×7×7 k-mesh, 2 steps) on 16 vCPUs (AMD EPYC), summing to 43 s.", "PBEsol+U single point with band energies, 3 runs (8 atoms, 7×7×7 k-mesh, spin-polarised): from 9 s (bands at 15 k-points) to 15 s (bands at 262 k-points) on 16 vCPUs (AMD EPYC), summing to 38 s.", "PBEsol+U DFPT Γ-point phonons, permittivity and Born charges with their ground state (8 atoms, 6×6×6 k-mesh, 6×6×6 k-mesh for the field's response in a reduced basis, spin-polarised): 4.7 min on 16 vCPUs (AMD EPYC).", "Together these used 19 vCPU-hours."]}}